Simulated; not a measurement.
{"formula": "Rb3YF6", "space_group": "Fm-3m", "property": "dielectric response", "method": {"name": "r²SCAN perturbation theory, at 0 K", "program": "dft", "known_error": "In our tests against measurements, in r²SCAN, electronic permittivities of main-group and closed-shell compounds were typically 4% too high (65 crystals)."}, "notes": ["The indices and the reflectance, at normal incidence, hold well below the gap and above the vibrations, and the polarisability is by Clausius and Mossotti's relation.", "Tensors have x along a and y in the plane of a and b, and a Born tensor is that of the atom at its site's listed position, with a row for each direction of the field. An element's sites are numbered in the structure's order.", "The listed frequencies are harmonic, at Γ and transverse, with each degenerate set given once, and a negative one is imaginary. Stability away from Γ wasn't calculated.", "The remaining notes are on the crystal's structure and ground state.", "The gap of a halide in r²SCAN is typically 25 to 35% too narrow, by our tests."], "values": {"static_permittivity": null, "electronic_permittivity": 1.96, "ionic_permittivity": null, "refractive_index": 1.4, "principal_refractive_indices": [1.399, 1.399, 1.399], "birefringence": 0.0, "reflectance_below_the_gap": 0.028, "electronic_polarisability_Å3_per_formula_unit": 12.6, "static_permittivity_tensor": null, "electronic_permittivity_tensor": [[1.96, 0, 0], [0, 1.96, 0], [0, 0, 1.96]], "born_charges_e": [{"site": "Rb1", "mean": 1.25}, {"site": "Rb2", "mean": 1.2}, {"site": "Y", "mean": 3.35}, {"site": "F", "mean": -1.17, "tensor": [[-1.76, 0, 0], [0, -0.87, 0], [0, 0, -0.87]]}], "infrared_active_frequencies_cm-1": [-52, 111, 189, 424], "permittivity_that_each_adds": null, "other_optical_frequencies_cm-1": [-100, -35, -23, 173, 413, 505], "highest_polar_longitudinal_frequency_cm-1": 487}, "structure": {"cell": {"a": 9.566}, "sites": [["Rb", "4a", 0, 0, 0], ["Rb", "8c", 0.25, 0.25, 0.25], ["Y", "4b", 0.5, 0.5, 0.5], ["F", "24e", 0.2745, 0, 0]], "relaxed_in": "r²SCAN", "starting_structure": "a calculated one from the Materials Cloud three-dimensional crystals database, as copied in the data set Massive Atomic Diversity"}, "ground_state": {"method": "r²SCAN", "program": "dft", "energy_above_hull_meV_per_atom": 66, "magnetic_order": "none"}, "notes_on_the_results": {"notes": ["The static permittivity is too unsure to count as a result. A vibration at Γ is imaginary, at 100i cm⁻¹, so in r²SCAN the crystal would distort, unless zero-point motion or heat holds it. The ions' response holds only at a minimum. Moving the atoms along the vibration at 100i cm⁻¹ would lower the space group to I4/m, R-3 or C2/m, or further, depending on how its components are combined. From the electrons and the real vibrations alone, the static permittivity would be 3.72. That leaves out a polar vibration that came out imaginary or at zero, so a real crystal's value may be far higher for a field along that vibration's dipole.", "The lowest optical vibration's kinetic energy is 100% F, and the highest one's 100% F.", "The structure's symmetry forbids piezoelectricity.", "The remaining notes are on the crystal's structure and ground state.", "Another structure of this formula, one built by analogy with a form of K₃YF₆, in space group P2_1/c, lies 57 meV per atom below the crystal."]}, "run_times": {"this_property": ["r²SCAN DFPT Γ-point phonons, permittivity and Born charges with their ground state (10 atoms, 4×4×4 k-mesh, further k-points of its own for the field's response): 18 s on 16 vCPUs (AMD EPYC)."]}}